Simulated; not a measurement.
{"series": "The residual resistivity of RuAl (CsCl type) with Zr on sites of Al", "what_changes": "their number", "about": "These values are gathered from the members' own records, and the series may have further members that aren't given here. A pair of members is compared in the methods that have both. The methods disagree on it if two put it in opposite orders, each by more than any stated margin, and it's otherwise too close to tell if one is within that margin. Signs are counted likewise. A percentage is null where the mean size is within the margin. Agreement between methods doesn't show that they're right.", "quantities": [{"quantity": "the residual resistivity, in µΩ·cm", "methods_and_checks": ["The Kubo–Greenwood formula on plane-wave DFT in VASP, with our own extrapolation from an added scattering rate η to none, in three random supercells of about 200 sites, with their atoms at rest after relaxations by a learned potential and then PBEsol. The cells' scatter leaves a value unsure by several per cent or more, in all the methods alike, so close members' order is unsure. We didn't calculate whether a crystal would hold so much disorder. We compared about 680 of our results with about 3 defects for each 100 sites, in PBEsol, with the dilute limit by another method and program, which they needn't match exactly. In hosts with ample carriers, about 530 defects with no spin gave a median of 0.99 times that limit, with four fifths between 0.78 and 1.22 times, and all between 0.3 and 2.5. Another 70 weak scatterers, whose limit is under 5 µΩ·cm, gave 0.8 to 2.3 times, and 34 that were run with spin 0.2 to 1.9. In semimetals and other hosts with few carriers, 46 gave 0.1 to 3.3 times. That leaves out the cases that we call unresolved and ten whose guests lay in another place, and no larger amount was compared. The functionals share these errors, so their spread is no bound on them. This method narrowly passed its lab check on crystals. r²SCAN (or PBEsol, for three with moments) was off by a factor of 1.32 on average, where our limit for passing is 1.35, against the measured residual resistivities of 21 crystals with 2 to 26% of vacancies or solutes. It gave 0.6 to 1.3 times the measured value, but 3.5 times for one nitride whose perfect crystal is unstable. It put in the right order all ten pairs that differ only in amount, and whose measured values differ by over 20%. None had interstitials or exchanged atoms, and none was of NiAl, TiN, Ru, Mo, Rh or Ir."], "members": [{"member": "2.8 for each 100 of all its sites, which is 6% of its Al sites", "r²SCAN": 12.4, "PBEsol": 12.6, "LDA": 12.7}, {"member": "6.1 for each 100 of all its sites, which is 12% of its Al sites", "r²SCAN": 25.2, "PBEsol": 25.4, "LDA": 25.4}, {"member": "11.8 for each 100 of all its sites, which is 24% of its Al sites", "r²SCAN": 47.5, "PBEsol": 47.8, "LDA": 47.9}], "agreement": {"margin": 2.0, "all methods": {"on_each_member's_sign": {"agree": 3, "disagree": 0}, "on_each_pair's_order": {"agree": 3, "disagree": 0}}, "PBEsol against r²SCAN": {"on_each_member's_sign": {"agree": 3, "disagree": 0}, "on_each_pair's_order": {"agree": 3, "disagree": 0}, "mean_difference": 0.233, "mean_absolute_difference_as_percent_of_the_mean_size": 0.8, "mean_absolute_difference_in_changes_between_members_as_percent_of_their_mean_size": 0.3}, "LDA against r²SCAN": {"on_each_member's_sign": {"agree": 3, "disagree": 0}, "on_each_pair's_order": {"agree": 3, "disagree": 0}, "mean_difference": 0.3, "mean_absolute_difference_as_percent_of_the_mean_size": 1.1, "mean_absolute_difference_in_changes_between_members_as_percent_of_their_mean_size": 0.6}}}]}